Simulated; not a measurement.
{"formula": "MgI2", "space_group": "P-3m1", "property": "relaxed structure and formation energy", "method": {"name": "r²SCAN+rVV10", "program": "our DFT code", "known_error": "On layered crystals in our tests, it missed measured formation enthalpies by 0.08 eV per atom and volumes by 1.9% on average. Its competing phases and elements may have used one too. Put on one zero, their energies agreed within 0.13 meV per atom in nine of ten, but about one magnetic run in fifty ended in another state."}, "notes": ["A learned potential took the relaxation's first steps, and DFT finished it. No distortion of lower symmetry was looked for, except any that an order of spins or orbitals brings, so the crystal may be unstable against one.", "The values with spin–orbit coupling rest on a further run, with no atom moved. All the others leave it out. In our tests on six compounds, our DFT code and VASP differed by 0.01 eV per atom on average in the coupling's effect on the formation energy.", "The hull is built from a list of measured and predicted phases of these elements, in the same method. Most of those were relaxed by a learned potential and then loosely by DFT, which in a few left the potential's cell as it was.", "The formation energy is relative to hcp Mg and solid I₂.", "The gap of a halide in r²SCAN+rVV10 is typically 25 to 35% too narrow, by our tests.", "With spin–orbit coupling a gap in r²SCAN+rVV10 is usually too narrow, so it needn't be nearer the real one than the gap without."], "caution": "Some of these results are doubtful; see the notes after them.", "structure": {"cell": {"a": 4.154, "c": 6.881}, "sites": [["Mg", "1a", 0, 0, 0], ["I", "2d", "1/3", "2/3", 0.2425]], "relaxed_in": "r²SCAN+rVV10", "before_relaxation": {"source": "a measured one from the Crystallography Open Database", "space_group": "P-3m1", "cell": {"a": 4.154, "c": 6.862}, "sites": [["Mg", "1a", 0, 0, 0], ["I", "2d", "1/3", "2/3", 0.2424]]}}, "values": {"formation_energy_eV_per_atom": -1.223, "energy_above_hull_meV_per_atom": 0, "cohesive_energy_eV_per_atom": 2.8, "band_gap_eV": 4.08, "gap_is_direct": false, "least_direct_gap_eV": 4.46, "density_g_per_cm3": 4.49, "volume_Å3_per_atom": 34.28, "magnetic_order": "none", "formation_energy_with_spin_orbit_eV_per_atom": -1.204, "band_gap_with_spin_orbit_eV": 3.75, "least_direct_gap_with_spin_orbit_eV": 4.13, "dimensions_of_bonding": 2, "is_polar": false, "nearest_neighbours_Å": {"Mg–I": 2.92}, "neighbours": {"Mg": "6 I at 2.92 Å [MgI₆ octahedron]", "I": "3 Mg at 2.92 Å"}, "lowest_mixture_of_other_formulas": [{"formula": "MgI3", "space_group": "P6_3/mmc", "share_of_atoms": 0.889, "formation_energy_eV_per_atom": -0.639, "structure_is_from": "the Materials Project"}, {"formula": "Mg", "share_of_atoms": 0.111}], "energy_above_that_mixture_meV_per_atom": -654}, "measured": ["Measured at 150 K: a = 4.154 Å and c = 6.862 Å (Brogan et al., Acta Crystallographica C, 2003; COD 2013551). The relaxed volume is 0.3% larger. In the measured cell, the relaxed fractional coordinates put every atom within 0.01 Å of its measured place.", "The measured enthalpy of formation is −1.273 eV per atom, at 298 K, from the enthalpy of solution, taken here to be of the form with space group P-3m1 (Finch et al., Canadian Journal of Chemistry, 1968).", "The measured melting point is 907 K (quoted by Seko et al., arXiv:1310.1546, 2013).", "A measured enthalpy of formation is usually for about 298 K, and from the elements in their standard states. It includes zero-point motion and the heat that the compound and its elements take up from 0 K, which a calculated formation energy leaves out.", "Measured: cohesive energy 180 kcal/mol, or 2.602 eV per atom.", "Measured: cohesive energy 2.519 eV per atom (298 K).", "Measured: cohesive energy 2.52 eV per atom (heats of formation).", "Measured: density 4.43 g/cm³ (hexagonal).", "Measured: density 4.43 g/cm³ (298 K).", "Measured: formation enthalpy -368.5 kJ/mol (powder, 298 K, solution calorimetry).", "Measured: formation enthalpy -86.8 kcal/mol (298 K).", "Measured: formation enthalpy -364.1 kJ/mol (quoted from a thermochemical compilation).", "Measured: volume 34.18 Å³/atom (150 K, diffraction)."], "notes_on_the_results": {"notes": ["Through its 6 I, Mg shares edges with 6 Mg.", "The strongest bonds, judged by their lengths, form layers, and the shortest contact between those is I–I at 4.28 Å.", "Another structure of this formula, one built by analogy with a form of MgCl₂, in space group R-3m, lies 1 meV per atom above the crystal, which counts as a tie, and has nearly the same volume.", "The relaxed crystal is itself among the listed phases, one from the Materials Project, and the Materials Project or the COD lists a sample in its space group.", "No moments survive from a start with parallel spins.", "The band gap is indirect, from Γ to a point near k = (0, 0.47, 0.33). The least direct gap lies at Γ. Here k is in the reciprocal axes of the conventional cell."]}, "run_times": {"relaxation_and_ground_state": ["Our DFT code, r²SCAN+rVV10 single point, 2 runs (3 atoms): 2 s (75 k-points) and 3 s (144 k-points, spin-polarised) on 4 vCPUs (AMD EPYC).", "Our DFT code, r²SCAN+rVV10 relaxation, 2 runs (3 atoms): 4 s (144 k-points, 6 steps) and 5 s (450 k-points, 4 steps) on 4 vCPUs (AMD EPYC).", "Our DFT code, r²SCAN+rVV10 single point with band energies, 2 runs (3 atoms, 144 k-points): 3 s (bands at 83 k-points) and 3 s (bands at 54 k-points) on 4 vCPUs (AMD EPYC).", "Our DFT code, r²SCAN+rVV10+SOC single point with band energies (3 atoms, 75 k-points, bands at 11 k-points): 3 s on 4 vCPUs (AMD EPYC).", "Our DFT code, r²SCAN+rVV10+SOC single point with band energies (3 atoms, 75 k-points, with a search for the band edges over many further k-points): 12 s on 16 vCPUs (Intel Xeon).", "Together these used 4.7 vCPU-minutes."]}}